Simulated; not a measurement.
{"formula": "ZrTi3Cu2", "space_group": "P4mm", "property": "electric field gradients and quadrupole couplings", "method": {"name": "r²SCAN", "program": "dft", "known_error": "In our tests on 74 crystals, 83 quadrupole couplings of various elements lay typically 10% from the measured ones, and within 25% four times in five, though small ones can be far off."}, "notes": ["The gradients are for atoms at rest. Vzz is the tensor's principal value of largest size. A coupling is the size of eQVzz/h, for the isotope's tabulated quadrupole moment Q (Stone, IAEA, INDC(NDS)-0833, 2021). A site's number counts its element's sites in the structure's order."], "caution": "Some of these results are doubtful; see the notes after them.", "values": {"sites": {"Zr": {"Vzz_1e21_V_per_m2": -6.4, "asymmetry": 0.0, "isotope": "91Zr", "quadrupole_coupling_size_MHz": 27.2, "highest_NQR_line_MHz": 8.17}, "Ti1": {"Vzz_1e21_V_per_m2": 1.08, "asymmetry": 0.0, "isotope": "49Ti", "quadrupole_coupling_size_MHz": 6.45, "highest_NQR_line_MHz": 1.38}, "Ti2": {"Vzz_1e21_V_per_m2": 0.5, "asymmetry": 0.0, "isotope": "49Ti", "quadrupole_coupling_size_MHz": 2.98, "highest_NQR_line_MHz": 0.639}, "Ti3": {"Vzz_1e21_V_per_m2": -0.78, "asymmetry": 0.0, "isotope": "49Ti", "quadrupole_coupling_size_MHz": 4.65, "highest_NQR_line_MHz": 0.997}, "Cu1": {"Vzz_1e21_V_per_m2": -4.03, "asymmetry": 0.0, "Vzz_axis": "along c", "isotope": "63Cu", "quadrupole_coupling_size_MHz": 21.5, "highest_NQR_line_MHz": 10.7}, "Cu2": {"Vzz_1e21_V_per_m2": -3.93, "asymmetry": 0.0, "Vzz_axis": "along c", "isotope": "63Cu", "quadrupole_coupling_size_MHz": 20.9, "highest_NQR_line_MHz": 10.5}}}, "structure": {"cell": {"a": 3.01, "c": 10.715}, "sites": [["Zr", "1a", 0, 0, 0], ["Ti", "1a", 0, 0, 0.3302], ["Ti", "1b", 0.5, 0.5, 0.4993], ["Ti", "1b", 0.5, 0.5, 0.805], ["Cu", "1a", 0, 0, 0.6527], ["Cu", "1b", 0.5, 0.5, 0.1859]], "relaxed_in": "r²SCAN", "starting_structure": "a calculated one from the Open Quantum Materials Database"}, "ground_state": {"method": "r²SCAN", "program": "dft", "energy_above_hull_meV_per_atom": 16, "magnetic_order": "none"}, "notes_on_the_results": {"notes": ["By Löwdin's projections, Cu1's d orbitals hold 9.66 electrons, and dxy + dx²−y² − (dxz + dyz)/2 − dz² is −0.02, with z along the axis of Vzz; Cu2's d orbitals hold 9.67 electrons, and dxy + dx²−y² − (dxz + dyz)/2 − dz² is −0.01, with z along the axis of Vzz. These counts move charge from anions to cations, so they compare only between sites with like neighbours, and to about 0.03 electron. A positive imbalance makes Vzz more positive, but uneven p orbitals, which aren't counted, often outweigh it.", "At Zr, Ti1, Ti2 and Ti3, a coarser mesh of k-points may change the gradient by up to a quarter, or by 0.04 × 10²¹ V/m² where it is small."]}, "run_times": {"this_property": ["r²SCAN single point with electric field gradients (6 atoms, 3,920 k-points): 25 s on 16 vCPUs (AMD EPYC).", "r²SCAN single point with electric field gradients (6 atoms, 1,800 k-points): 41 s on 4 vCPUs (AMD EPYC).", "r²SCAN single point (6 atoms, 864 k-points): 26 s on 4 vCPUs (AMD EPYC).", "Together these used 11 vCPU-minutes."]}}